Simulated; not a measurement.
{"series": "The 180° wall on (100), in BaTiO₃, a bulk crystal with a and b held at SrTiO₃'s measured lattice constant (doi:10.1007/s002690000103) and c relaxed, as in an epitaxial film, with a defect at (0, 0, 0) of the non-polar parent's cell, in a supercell of 180 sites", "what_changes": "the defect", "about": "These values are gathered from the members' own records, and the series may have further members that aren't given here. A pair of members is compared in the methods that have both. The methods disagree on it if two put it in opposite orders, each by more than any stated margin, and it's otherwise too close to tell if one is within that margin. Signs are counted likewise. A percentage is null where the mean size is within the margin. Agreement between methods doesn't show that they're right.", "quantities": [{"quantity": "the defect's binding energy to the wall, in eV", "methods_and_checks": ["Plane-wave PAW DFT at 0 K in the DFT code. The structures are r²SCAN+rVV10's, and the other methods are single points on those. No measured binding energy was found. In cells of 1.5 to 2.25 times the area, those of 54 cases in wurtzites changed on average by 7% of their mean size (one more took another form), three in PbTiO₃ by 27% and nine in HfO₂ by 23%."], "members": [{"member": "Bi in place of Ba, with a charge of +1", "note": "Deep in A the defect shifted 1 of the rows beside it by over a third of a reversal. Deep in B the defect shifted 1 of the rows beside it by over a third of a reversal. ", "r²SCAN+rVV10": 0.001, "r²SCAN": 0.001, "PBEsol": 0.001, "LDA": 0.001, "HSE06": 0.002}, {"member": "Ca in place of Ba, neutral", "note": "Deep in A the defect shifted 1 of the rows beside it by over a third of a reversal. Deep in B the defect shifted 1 of the rows beside it by over a third of a reversal. ", "r²SCAN+rVV10": 0.0, "r²SCAN": 0.0, "PBEsol": 0.001, "LDA": 0.0, "HSE06": 0.0}, {"member": "K in place of Ba, with a charge of −1", "r²SCAN+rVV10": 0.0, "r²SCAN": 0.0, "PBEsol": 0.001, "LDA": 0.002, "HSE06": 0.001}, {"member": "La in place of Ba, with a charge of +1", "note": "Deep in A the defect shifted 1 of the rows beside it by over a third of a reversal. Deep in B the defect shifted 1 of the rows beside it by over a third of a reversal. ", "r²SCAN+rVV10": 0.001, "r²SCAN": 0.001, "PBEsol": 0.001, "LDA": 0.001, "HSE06": 0.001}, {"member": "Na in place of Ba, with a charge of −1", "note": "Deep in A the defect shifted 1 of the rows beside it by over a third of a reversal. Deep in B the defect shifted 1 of the rows beside it by over a third of a reversal. ", "r²SCAN+rVV10": 0.0, "r²SCAN": 0.0, "PBEsol": 0.0, "LDA": 0.001, "HSE06": 0.0}, {"member": "Pb in place of Ba, neutral", "note": "Deep in A the defect shifted 1 of the rows beside it by over a third of a reversal. Deep in B the defect shifted 1 of the rows beside it by over a third of a reversal. ", "r²SCAN+rVV10": 0.0, "r²SCAN": 0.0, "PBEsol": 0.0, "LDA": 0.0, "HSE06": 0.001}, {"member": "Sr in place of Ba, neutral", "r²SCAN+rVV10": 0.0, "r²SCAN": 0.0, "PBEsol": 0.0, "LDA": 0.0, "HSE06": 0.0}, {"member": "a vacancy of Ba, with a charge of −2", "r²SCAN+rVV10": 0.011, "r²SCAN": 0.011, "PBEsol": 0.012, "LDA": 0.017, "HSE06": 0.013}], "agreement": {"margin": 0.02, "all methods": {"on_each_member's_sign": {"agree": 0, "disagree": 0, "too_close_to_tell": 8}, "on_each_pair's_order": {"agree": 0, "disagree": 0, "too_close_to_tell": 28}}, "r²SCAN against r²SCAN+rVV10": {"on_each_member's_sign": {"agree": 0, "disagree": 0, "too_close_to_tell": 8}, "on_each_pair's_order": {"agree": 0, "disagree": 0, "too_close_to_tell": 28}, "mean_difference": 0.0, "mean_absolute_difference_as_percent_of_the_mean_size": null, "mean_absolute_difference_in_changes_between_members_as_percent_of_their_mean_size": null}, "PBEsol against r²SCAN+rVV10": {"on_each_member's_sign": {"agree": 0, "disagree": 0, "too_close_to_tell": 8}, "on_each_pair's_order": {"agree": 0, "disagree": 0, "too_close_to_tell": 28}, "mean_difference": 0.000375, "mean_absolute_difference_as_percent_of_the_mean_size": null, "mean_absolute_difference_in_changes_between_members_as_percent_of_their_mean_size": null}, "LDA against r²SCAN+rVV10": {"on_each_member's_sign": {"agree": 0, "disagree": 0, "too_close_to_tell": 8}, "on_each_pair's_order": {"agree": 0, "disagree": 0, "too_close_to_tell": 28}, "mean_difference": 0.00113, "mean_absolute_difference_as_percent_of_the_mean_size": null, "mean_absolute_difference_in_changes_between_members_as_percent_of_their_mean_size": null}, "HSE06 against r²SCAN+rVV10": {"on_each_member's_sign": {"agree": 0, "disagree": 0, "too_close_to_tell": 8}, "on_each_pair's_order": {"agree": 0, "disagree": 0, "too_close_to_tell": 28}, "mean_difference": 0.000625, "mean_absolute_difference_as_percent_of_the_mean_size": null, "mean_absolute_difference_in_changes_between_members_as_percent_of_their_mean_size": null}}}, {"quantity": "the barrier of the step through the defect, as the mean of its two directions, less the clean wall's, in eV", "methods_and_checks": ["Plane-wave PAW DFT at 0 K in the DFT code. The structures are r²SCAN+rVV10's, and the other methods are single points on those. These barriers are for a periodic cell, and none has been checked against a measurement. In AlN eight defects' effects on one changed by 100% of their mean size, on average, in a cell of twice the area. The wall was held flat, so that all the rows of atoms in one plane reverse together. A wall that moves row by row meets lower barriers."], "members": [{"member": "Bi in place of Ba, with a charge of +1", "note": "Deep in A the defect shifted 1 of the rows beside it by over a third of a reversal. Deep in B the defect shifted 1 of the rows beside it by over a third of a reversal. ", "r²SCAN+rVV10": 0.015, "r²SCAN": 0.009, "PBEsol": -0.005, "LDA": -0.011, "HSE06": -0.027}, {"member": "Ca in place of Ba, neutral", "note": "Deep in A the defect shifted 1 of the rows beside it by over a third of a reversal. Deep in B the defect shifted 1 of the rows beside it by over a third of a reversal. ", "r²SCAN+rVV10": 0.022, "r²SCAN": 0.022, "PBEsol": 0.025, "LDA": 0.029, "HSE06": 0.018}, {"member": "K in place of Ba, with a charge of −1", "r²SCAN+rVV10": 0.046, "r²SCAN": 0.046, "PBEsol": 0.044, "LDA": 0.045, "HSE06": 0.054}, {"member": "La in place of Ba, with a charge of +1", "note": "Deep in A the defect shifted 1 of the rows beside it by over a third of a reversal. Deep in B the defect shifted 1 of the rows beside it by over a third of a reversal. ", "r²SCAN+rVV10": -0.054, "r²SCAN": -0.055, "PBEsol": -0.045, "LDA": -0.046, "HSE06": -0.069}, {"member": "Na in place of Ba, with a charge of −1", "note": "Deep in A the defect shifted 1 of the rows beside it by over a third of a reversal. Deep in B the defect shifted 1 of the rows beside it by over a third of a reversal. ", "r²SCAN+rVV10": 0.051, "r²SCAN": 0.051, "PBEsol": 0.047, "LDA": 0.051, "HSE06": 0.056}, {"member": "Pb in place of Ba, neutral", "note": "Deep in A the defect shifted 1 of the rows beside it by over a third of a reversal. Deep in B the defect shifted 1 of the rows beside it by over a third of a reversal. ", "r²SCAN+rVV10": 0.006, "r²SCAN": 0.006, "PBEsol": 0.004, "LDA": 0.006, "HSE06": 0.005}, {"member": "Sr in place of Ba, neutral", "r²SCAN+rVV10": 0.001, "r²SCAN": 0.0, "PBEsol": 0.002, "LDA": 0.002, "HSE06": -0.005}, {"member": "a vacancy of Ba, with a charge of −2", "r²SCAN+rVV10": 0.071, "r²SCAN": 0.07, "PBEsol": 0.066, "LDA": 0.067, "HSE06": 0.076}], "agreement": {"margin": 0.02, "all methods": {"on_each_member's_sign": {"agree": 4, "disagree": 0, "too_close_to_tell": 4}, "on_each_pair's_order": {"agree": 20, "disagree": 0, "too_close_to_tell": 8}}, "r²SCAN against r²SCAN+rVV10": {"on_each_member's_sign": {"agree": 5, "disagree": 0, "too_close_to_tell": 3}, "on_each_pair's_order": {"agree": 21, "disagree": 0, "too_close_to_tell": 7}, "mean_difference": -0.00112, "mean_absolute_difference_as_percent_of_the_mean_size": 3.4, "mean_absolute_difference_in_changes_between_members_as_percent_of_their_mean_size": 4.1}, "PBEsol against r²SCAN+rVV10": {"on_each_member's_sign": {"agree": 5, "disagree": 0, "too_close_to_tell": 3}, "on_each_pair's_order": {"agree": 20, "disagree": 0, "too_close_to_tell": 8}, "mean_difference": -0.0025, "mean_absolute_difference_as_percent_of_the_mean_size": 17.3, "mean_absolute_difference_in_changes_between_members_as_percent_of_their_mean_size": 20.6}, "LDA against r²SCAN+rVV10": {"on_each_member's_sign": {"agree": 5, "disagree": 0, "too_close_to_tell": 3}, "on_each_pair's_order": {"agree": 20, "disagree": 0, "too_close_to_tell": 8}, "mean_difference": -0.00187, "mean_absolute_difference_as_percent_of_the_mean_size": 17.7, "mean_absolute_difference_in_changes_between_members_as_percent_of_their_mean_size": 23.9}, "HSE06 against r²SCAN+rVV10": {"on_each_member's_sign": {"agree": 4, "disagree": 0, "too_close_to_tell": 4}, "on_each_pair's_order": {"agree": 21, "disagree": 0, "too_close_to_tell": 7}, "mean_difference": -0.00625, "mean_absolute_difference_as_percent_of_the_mean_size": 32.3, "mean_absolute_difference_in_changes_between_members_as_percent_of_their_mean_size": 38.8}}}, {"quantity": "the highest climb to pass the defect, in the harder direction, less the clean wall's barrier, in eV", "methods_and_checks": ["Plane-wave PAW DFT at 0 K in the DFT code. The structures are r²SCAN+rVV10's, and the other methods are single points on those. These barriers are for a periodic cell, and none has been checked against a measurement. In AlN eight defects' effects on one changed by 100% of their mean size, on average, in a cell of twice the area. The wall was held flat, so that all the rows of atoms in one plane reverse together. A wall that moves row by row meets lower barriers."], "members": [{"member": "Bi in place of Ba, with a charge of +1", "note": "Deep in A the defect shifted 1 of the rows beside it by over a third of a reversal. Deep in B the defect shifted 1 of the rows beside it by over a third of a reversal. ", "r²SCAN+rVV10": 0.216, "r²SCAN": 0.219, "PBEsol": 0.199, "LDA": 0.21, "HSE06": 0.23}, {"member": "Ca in place of Ba, neutral", "note": "Deep in A the defect shifted 1 of the rows beside it by over a third of a reversal. Deep in B the defect shifted 1 of the rows beside it by over a third of a reversal. ", "r²SCAN+rVV10": 0.106, "r²SCAN": 0.109, "PBEsol": 0.12, "LDA": 0.14, "HSE06": 0.112}, {"member": "K in place of Ba, with a charge of −1", "r²SCAN+rVV10": 0.047, "r²SCAN": 0.048, "PBEsol": 0.046, "LDA": 0.047, "HSE06": 0.056}, {"member": "La in place of Ba, with a charge of +1", "note": "Deep in A the defect shifted 1 of the rows beside it by over a third of a reversal. Deep in B the defect shifted 1 of the rows beside it by over a third of a reversal. ", "r²SCAN+rVV10": 0.001, "r²SCAN": 0.001, "PBEsol": 0.011, "LDA": 0.016, "HSE06": 0.001}, {"member": "Na in place of Ba, with a charge of −1", "note": "Deep in A the defect shifted 1 of the rows beside it by over a third of a reversal. Deep in B the defect shifted 1 of the rows beside it by over a third of a reversal. ", "r²SCAN+rVV10": 0.077, "r²SCAN": 0.078, "PBEsol": 0.07, "LDA": 0.081, "HSE06": 0.083}, {"member": "Pb in place of Ba, neutral", "note": "Deep in A the defect shifted 1 of the rows beside it by over a third of a reversal. Deep in B the defect shifted 1 of the rows beside it by over a third of a reversal. ", "r²SCAN+rVV10": 0.065, "r²SCAN": 0.068, "PBEsol": 0.063, "LDA": 0.08, "HSE06": 0.08}, {"member": "Sr in place of Ba, neutral", "r²SCAN+rVV10": 0.018, "r²SCAN": 0.019, "PBEsol": 0.023, "LDA": 0.026, "HSE06": 0.019}, {"member": "a vacancy of Ba, with a charge of −2", "r²SCAN+rVV10": 0.078, "r²SCAN": 0.077, "PBEsol": 0.074, "LDA": 0.077, "HSE06": 0.085}], "agreement": {"margin": 0.02, "all methods": {"on_each_member's_sign": {"agree": 6, "disagree": 0, "too_close_to_tell": 2}, "on_each_pair's_order": {"agree": 23, "disagree": 0, "too_close_to_tell": 5}}, "r²SCAN against r²SCAN+rVV10": {"on_each_member's_sign": {"agree": 6, "disagree": 0, "too_close_to_tell": 2}, "on_each_pair's_order": {"agree": 23, "disagree": 0, "too_close_to_tell": 5}, "mean_difference": 0.00138, "mean_absolute_difference_as_percent_of_the_mean_size": 2.1, "mean_absolute_difference_in_changes_between_members_as_percent_of_their_mean_size": 2.4}, "PBEsol against r²SCAN+rVV10": {"on_each_member's_sign": {"agree": 6, "disagree": 0, "too_close_to_tell": 2}, "on_each_pair's_order": {"agree": 23, "disagree": 0, "too_close_to_tell": 5}, "mean_difference": -0.00025, "mean_absolute_difference_as_percent_of_the_mean_size": 9.9, "mean_absolute_difference_in_changes_between_members_as_percent_of_their_mean_size": 16.1}, "LDA against r²SCAN+rVV10": {"on_each_member's_sign": {"agree": 6, "disagree": 0, "too_close_to_tell": 2}, "on_each_pair's_order": {"agree": 23, "disagree": 0, "too_close_to_tell": 5}, "mean_difference": 0.00863, "mean_absolute_difference_as_percent_of_the_mean_size": 13.7, "mean_absolute_difference_in_changes_between_members_as_percent_of_their_mean_size": 20.0}, "HSE06 against r²SCAN+rVV10": {"on_each_member's_sign": {"agree": 6, "disagree": 0, "too_close_to_tell": 2}, "on_each_pair's_order": {"agree": 23, "disagree": 0, "too_close_to_tell": 5}, "mean_difference": 0.00725, "mean_absolute_difference_as_percent_of_the_mean_size": 9.5, "mean_absolute_difference_in_changes_between_members_as_percent_of_their_mean_size": 8.8}}}]}